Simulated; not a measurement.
{"formula": "Y2Ti2O5Se2", "space_group": "I4/mmm", "property": "lattice thermal conductivity", "of": {"temperature_K": 300}, "method": {"name": "the phonons' Boltzmann equation with three-phonon, four-phonon and isotope scattering, and wave-like tunnelling between branches, on forces from r²SCAN", "program": "The DFT code, phono3py 4.13 and FourPhonon 1.3, with our own scripts for the force constants", "known_error": "In our test of r²SCAN near 300 K on 44 crystals that are bonded in three dimensions, it lay typically 13% above single crystals' measured values and 50% above polycrystals', and one in ten was off by a factor of 2."}, "notes": ["The crystal is taken as perfectly ordered, and any mixing of its elements on one kind of site, as in a solid solution, would usually lower the conductivity, and greatly if their masses differ widely.", "The conductivity is a mean over directions, for the perfect lattice as it is at 0 K, whether or not that survives to this temperature.", "The force constants were fitted to the forces in 80 randomly displaced supercells, with Born charges found by perturbation theory with r²SCAN.", "The strongest bonds set the cubic forces' share, which says little of a loosely held atom.", "The carriers' medians are weighted by the heat that each mode carries, and that of the free path needn't be the product of the other two. These medians follow whichever modes still carry the heat, so more scattering can raise them.", "The carriers' speed along a direction is only its part that way, and the figures that name no direction are of the mean.", "Branches are counted from the lowest at each wavevector.", "The phonons' mesh has 726 wavevectors, and a listed mode's share of the heat is that of all its equivalent wavevectors together. The modes nearest Γ also stand for the longer waves that the mesh misses, so their shares, and those of the lowest frequencies, depend on the mesh.", "Tunnelling between branches is in the conductivity, and is left out of the shares of the heat and of the medians.", "An element's sites are numbered in the order in which the structure lists them.", "Wavevectors q are in the reciprocal axes of the conventional cell."], "caution": "Some of these results are doubtful; see the notes after them.", "values": {"conductivity_W_per_m_K": 5.8, "conductivity_by_axis_W_per_m_K": {"a": 7.2, "b": 7.2, "c": 2.8}, "isotopically_pure_conductivity_W_per_m_K": 5.8, "conductivity_in_100_nm_grains_W_per_m_K": 4.5, "conductivity_by_axis_within_one_100_nm_grain_W_per_m_K": {"a": 5.9, "b": 5.9, "c": 1.7}, "frequency_below_which_heat_is_carried_in_100_nm_grains_cm-1": {"50%": 107, "90%": 325}, "percent_of_heat_by_the_lowest_three_branches_in_100_nm_grains": 37, "lattice_thermal_diffusivity_mm2_per_s": 2.7, "isochoric_heat_capacity_MJ_per_m3_K": 2.17, "heat_carriers": {"median_free_path_nm": 14, "median_speed_km_per_s": 2.9, "median_lifetime_ps": 4.6, "percent_of_heat_capacity_that_carries_half_the_heat": 2.7}, "heat_carriers_along_the_best_direction": {"median_speed_km_per_s": 2.3, "median_lifetime_ps": 4.4, "percent_of_heat_capacity_that_carries_half_the_heat": 2.4}, "heat_carriers_along_the_worst_direction": {"median_speed_km_per_s": 2.6, "median_lifetime_ps": 26, "percent_of_heat_capacity_that_carries_half_the_heat": 0.06}, "frequency_below_which_heat_is_carried_cm-1": {"50%": 83, "90%": 305}, "percent_of_heat_by_frequency_cm-1": {"0 to 50": 28, "50 to 100": 30, "100 to 150": 13, "150 to 200": 9, "200 to 250": 3, "250 to 300": 7, "300 to 350": 3, "350 to 400": 3, "over 400": 3}, "percent_of_heat_by_branch": {"1": 21, "2": 17, "3": 10, "4": 6, "5": 9, "6": 5, "7 to 33": 31}, "modes_that_carry_the_most_heat": [{"branch": 1, "at": "q = (1/11, 0, 0)", "equivalent_wavevectors": 4, "frequency_cm-1": 25, "speed_km_per_s": 3.3, "lifetime_ps": 52, "percent_of_heat": 3.1}, {"branch": 2, "at": "q = (1/11, 0, 1/3)", "equivalent_wavevectors": 8, "frequency_cm-1": 39, "speed_km_per_s": 4.1, "lifetime_ps": 21, "percent_of_heat": 3.0}, {"branch": 2, "at": "q = (0, 0, 1/3)", "equivalent_wavevectors": 2, "frequency_cm-1": 14, "speed_km_per_s": 2.9, "lifetime_ps": 270, "percent_of_heat": 2.8}, {"branch": 1, "at": "q = (0, 0, 1/3)", "equivalent_wavevectors": 2, "frequency_cm-1": 14, "speed_km_per_s": 2.9, "lifetime_ps": 270, "percent_of_heat": 2.8}, {"branch": 1, "at": "q = (1/11, 0, 1/3)", "equivalent_wavevectors": 8, "frequency_cm-1": 24, "speed_km_per_s": 2.9, "lifetime_ps": 31, "percent_of_heat": 2.4}, {"branch": 2, "at": "q = (1/11, 0, 0)", "equivalent_wavevectors": 4, "frequency_cm-1": 36, "speed_km_per_s": 4.3, "lifetime_ps": 23, "percent_of_heat": 2.3}, {"branch": 2, "at": "q = (1/11, 0, 2/3)", "equivalent_wavevectors": 8, "frequency_cm-1": 45, "speed_km_per_s": 3.8, "lifetime_ps": 19, "percent_of_heat": 1.7}, {"branch": 1, "at": "q = (1/11, 1/11, 1/3)", "equivalent_wavevectors": 8, "frequency_cm-1": 34, "speed_km_per_s": 3.0, "lifetime_ps": 21, "percent_of_heat": 1.6}], "heat_capacity_weighted_anharmonic_linewidth_percent_of_frequency": 3.2, "cubic_forces_at_classical_thermal_displacements_percent_of_harmonic": 16, "four_phonon_percent_of_heat_carrying_phonons_scattering": 9, "tunnelling_percent_of_conductivity": 8}, "structure": {"cell": {"a": 3.797, "c": 24.133}, "sites": [["Y", "4e", 0, 0, 0.3439], ["Ti", "4e", 0, 0, 0.0745], ["O", "2a", 0, 0, 0], ["O", "8g", 0, 0.5, 0.0936], ["Se", "4e", 0, 0, 0.201]], "relaxed_in": "r²SCAN", "starting_structure": "a calculated one from the Alexandria database"}, "ground_state": {"method": "r²SCAN", "program": "dft", "energy_above_hull_meV_per_atom": 0, "magnetic_order": "none"}, "notes_on_the_results": {"notes": ["The conductivity would be 10% higher without four-phonon scattering, and 3% lower in the relaxation-time approximation.", "Our own correction for the longest sound waves, which phono3py's mesh samples poorly, gives 7% of the conductivity.", "The grains' walls are taken to scatter every phonon. The conductivity in grains includes 0.46 W/(m K) of tunnelling, which was calculated again with the walls' scattering added to the modes' widths. The values by axis within one grain include tunnelling.", "Tunnelling isn't calculated again for the mean values without four-phonon scattering and with one isotope of each element, but is held at 0.46 W/(m K).", "By the fitted force constants, the lowest optical mode at Γ is 59 cm⁻¹, moving the atoms mostly perpendicular to c, with 43% of its kinetic energy on Y, 28% on Se, 17% on Ti and 12% on O (12% on O2); and the lowest mode of the waves that double the cell, at the zone-boundary point q = (0, 0, 1), is 34 cm⁻¹, moving the atoms mostly along c, with 40% of its kinetic energy on Y, 23% on Se, 20% on Ti and 17% on O (14% on O2). Under 40 cm⁻¹ the fit can be off by tens of cm⁻¹, and can hide a weak instability. A mode can be low because its atoms are heavy, so these shares needn't show which atom is held most loosely.", "The fitted force constants give no imaginary phonon.", "Its harmonic spectrum, by frozen waves, leaves it unsettled whether any mode is imaginary.", "The remaining notes are on the crystal's structure and ground state.", "At its size, the gap in r²SCAN is typically 20 to 40% too narrow, by our tests, and can be under half the real one."]}, "run_times": {"this_property": ["Drawing of randomly displaced supercells: 1 s on 4 vCPUs (Intel Xeon).", "r²SCAN single point, 70 runs: from 8 s (44 atoms, 12 k-points) to 26 s (55 atoms, 18 k-points) on 16 vCPUs (AMD EPYC), summing to 15 min.", "r²SCAN single point, 14 runs (33 atoms, 12 k-points): 21 to 26 s each on 4 vCPUs (AMD EPYC), summing to 5.7 min.", "r²SCAN DFPT permittivity and Born charges with their ground state (11 atoms, 200 k-points, further k-points of its own for the field's response): 31 s on 16 vCPUs (AMD EPYC).", "phono3py and FourPhonon, phonon Boltzmann transport with three-phonon scattering and randomly sampled four-phonon processes, after a fit of force constants to given forces (11 atoms, 726 three-phonon q-points): 2.8 min on 16 vCPUs (Intel Xeon).", "Together these used 5.4 vCPU-hours."]}}